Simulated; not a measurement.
{"material": "amorphous SiO₂/largely crystalline HfO₂ with an oxide layer of 50% Dy and 50% Gd, at 3.6×10¹⁴ cations/cm²", "family": "thinner and thicker dipole layers between amorphous silica and largely crystalline hafnia", "design": {"dopant": "Dy", "codopant": "Gd", "share": 50, "cations": 4}, "added_cations_1e14_per_cm2": {"Dy": 1.81, "Gd": 1.81}, "method": "Learned potentials made this structure. NEP89 quenched the two films, and PET-MAD relaxed them, and then, with every mass set to 25 u, melted the middle of the stack at 5000 K, held it at 3200 K for 4.5 ps, cooled it to 1400 K in 9 ps and then to 100 K, and relaxed it. r²SCAN in VASP at 420 eV (PAW, Γ point, dipole correction) then relaxed it for up to 12 steps, towards 0.12 eV/Å. Atoms tagged 0 stayed where the potentials put them, and those tagged 2 moved as one body. A threshold shift is the vacuum step of a blank, which is the same stack with a layer of HfO₂, less this stack's. The learned potential is poor for open 4f shells, so it melted Y in place of Dy, and only the DFT relaxation tells the two apart. There Dy is trivalent, with its 4f electrons held in the core, so their levels are left out of the gap. The learned potential is poor for open 4f shells, so it melted Y in place of Gd, and only the DFT relaxation tells the two apart. There Gd is trivalent, with its 4f electrons held in the core, so their levels are left out of the gap. Our DFT code has no PAW file of Eu, Gd or Yb with 4f in the core, so VASP calculated these cells. The undoped ones are our DFT code's. The blank's layer has as many cations as this one. What HSE06 adds to the blank is taken from a blank with eight. No cell was tested for whether bonds still join the silica to the hafnia.", "check_against_measurements": "At this dose the method failed its check. With La, Al and Y, mean shifts from the blank were 0.165 V off, where predicting no shift gives 0.166, though the three came out in the measured order. From the stack with no layer, which wasn't the check's zero, they were 0.05 V off. The measured values were interpolated or scaled from other doses, and the other elements and quantities are unchecked at this one. Measured with Dy alone, in other stacks: about −0.25 V from a 1 nm cap, of which an unknown share reached the interface (Van Elshocht et al., Journal of Vacuum Science and Technology B 27, 209, 2009). Measured with Gd alone, in other stacks: about −0.35 V from a cap of unknown dose, though +0.11 V without the gate's silicon overlayer (Caraveo-Frescas et al., Applied Physics Letters, 2012).", "limits": "There is no silicon channel, gate metal or fixed charge, and the layer was put at the interface by hand. The potentials have no explicit long-range electrostatics. PET-MAD's energies favour large dipoles more than r²SCAN's do, so it probably exaggerates differences between layers. The slab's free faces can set its gap. The melt's height is fixed by an assumed volume for each oxide, which the added thickness mostly repeats.", "note": "This is one small glass. Its step scatters from glass to glass by 0.6 to 1.2 V, depending on the layer, so only the mean of many is a prediction. A state's shares are of its weight inside VASP's PAW spheres, and another division would give other shares.", "caution": "Some of these results are doubtful; see the notes after them.", "zero_of_the_shifts": "The blank only adds HfO₂ to HfO₂, which should shift nothing, yet its vacuum step lies 0.21 ± 0.05 V from that of the stack with no layer, for an unknown cause. So the zero of these shifts is unsure by about that much, and those from the blank were mostly more negative than the measured ones.", "threshold_shift_of_all_cells_V": {"mean": -0.305, "standard_error": 0.072, "cells": 127, "mean_from_the_stack_with_no_layer": -0.09}, "r2SCAN": {"vacuum_step_hafnia_less_silica_eV": -0.764, "slab_gap_eV": 4.466, "highest_filled_state_shares": {"O": 0.94, "Si": 0.0, "Hf": 0.06, "Gd": 0.0, "Dy": 0.0}, "lowest_empty_state_shares": {"O": 0.14, "Si": 0.0, "Hf": 0.85, "Gd": 0.0, "Dy": 0.0}, "threshold_shift_V": -0.638, "largest_force_left_eV_per_angstrom": 0.08, "dopants": {"Dy": {"effective_coordination_number": 4.72, "oxygen_bond_angstrom": 2.247, "share_of_its_oxygens_on_Si": 0.4, "share_of_its_oxygens_on_Hf": 0.6}, "Gd": {"effective_coordination_number": 5.48, "oxygen_bond_angstrom": 2.304, "share_of_its_oxygens_on_Si": 0.42, "share_of_its_oxygens_on_Hf": 0.58}}, "Si_O_Si_bridges": 45, "oxygens_on_one_Si": 6, "O_O_bonds": 0}, "structure_from_the_learned_potentials": {"cell_angstrom": [10.5, 10.5, 28.0], "elements": "O O O Si O Si Si Si Si O O O Si O O Si O O Si O Si O O Si O Si O Si O Si O O O O O Si O O Si O Si O O O O O O Si O O O O O O O Si O Si Si Si Si O Si O O O O O Si O O O O Hf O Hf Hf O O O O O O O O O Hf Hf O O O Hf O Hf O O O O Hf O Hf O O O Hf O Hf Hf O O O O Hf Hf Hf O Hf Hf O Hf O O O Hf Hf Hf O O O Hf O Hf O O O O O O O O Hf O O O O Gd O O O Dy Gd Dy O O", "tags": "1010011110010111110000110000100011111101010100100001000111101011010101002212212212222111212111222221221121112122122111121111221212211121211112221111111111", "positions_angstrom": [[3.217, 5.372, 9.812], [8.64, 5.703, 7.616], [2.382, 9.89, 9.251], [5.654, 4.928, 6.806], [6.681, 10.021, 8.915], [6.005, 0.959, 9.181], [0.54, 4.067, 12.242], [3.94, 6.318, 10.878], [1.763, 4.892, 9.347], [6.353, 4.644, 8.252], [8.553, 8.902, 7.498], [0.366, 2.461, 12.102], [1.719, 0.686, 8.597], [8.091, 1.136, 12.478], [7.637, 6.263, 11.824], [10.248, 9.22, 11.086], [4.656, 0.775, 10.075], [0.646, 10.441, 11.743], [2.967, 1.622, 6.028], [2.766, 3.223, 5.717], [8.082, 9.222, 8.995], [2.188, 3.916, 8.086], [7.583, 7.861, 9.779], [1.29, 1.379, 11.379], [8.873, 7.211, 5.469], [7.969, 4.474, 8.463], [9.904, 9.843, 5.457], [2.728, 4.519, 6.67], [9.588, 4.774, 12.337], [0.227, 0.651, 5.998], [0.451, 7.987, 6.838], [4.494, 1.259, 5.534], [7.219, 3.625, 12.085], [9.266, 9.839, 9.908], [8.44, 4.534, 9.976], [2.283, 8.314, 9.512], [1.267, 1.657, 9.789], [5.476, 6.33, 10.313], [8.563, 2.838, 6.075], [2.835, 1.559, 11.863], [8.208, 5.837, 6.045], [6.977, 1.856, 10.135], [2.876, 1.287, 7.622], [5.498, 1.734, 12.365], [8.455, 3.114, 7.689], [5.592, 3.574, 5.941], [1.136, 4.346, 13.731], [9.53, 8.482, 6.284], [0.432, 0.506, 7.613], [6.58, 5.996, 5.998], [1.726, 0.815, 5.336], [0.793, 8.212, 10.285], [4.114, 5.325, 6.932], [0.811, 6.047, 8.624], [7.326, 1.817, 5.66], [6.65, 7.212, 10.903], [4.217, 9.979, 12.418], [4.27, 0.871, 11.641], [5.15, 8.979, 13.275], [1.43, 6.865, 7.372], [7.029, 2.058, 11.74], [1.761, 5.754, 6.221], [8.212, 4.766, 11.548], [1.105, 4.466, 10.765], [8.563, 4.352, 5.389], [6.421, 9.612, 14.025], [5.712, 1.647, 7.773], [3.356, 7.825, 10.602], [5.797, 2.002, 6.202], [6.048, 8.146, 12.095], [2.737, 7.598, 8.003], [9.898, 2.016, 5.694], [8.326, 3.069, 20.851], [9.8, 10.068, 22.236], [1.51, 1.326, 18.877], [9.802, 3.068, 22.236], [1.962, 8.318, 21.132], [7.255, 8.332, 19.011], [0.596, 4.816, 22.603], [3.076, 6.568, 20.848], [7.006, 4.788, 19.103], [5.797, 6.57, 20.654], [8.655, 1.32, 22.664], [3.403, 4.818, 22.662], [8.324, 6.571, 20.852], [0.238, 4.966, 16.996], [5.697, 3.3, 18.481], [9.077, 0.388, 14.065], [0.595, 8.319, 22.606], [10.292, 1.722, 14.722], [5.796, 10.068, 20.655], [5.726, 9.84, 18.58], [6.633, 2.849, 16.761], [1.271, 6.504, 17.861], [0.549, 3.068, 20.648], [5.844, 1.318, 22.611], [3.078, 3.068, 20.847], [8.655, 8.32, 22.664], [4.55, 3.067, 22.238], [3.914, 2.744, 18.059], [7.213, 1.32, 21.14], [3.402, 1.319, 22.661], [8.922, 9.058, 15.18], [6.337, 6.364, 14.514], [7.214, 4.819, 21.138], [8.651, 4.305, 15.142], [6.193, 6.565, 18.442], [0.714, 9.823, 18.45], [0.546, 10.067, 20.649], [5.352, 5.146, 17.264], [0.547, 6.569, 20.649], [8.656, 4.821, 22.663], [8.456, 8.563, 17.121], [7.211, 8.32, 21.141], [1.965, 4.817, 21.132], [9.331, 10.351, 17.898], [6.854, 4.878, 15.751], [2.879, 1.382, 17.046], [6.916, 10.022, 17.012], [4.546, 10.068, 22.239], [4.908, 8.04, 17.902], [1.487, 2.793, 16.594], [1.805, 4.88, 19.022], [0.018, 3.664, 15.343], [1.964, 1.319, 21.132], [9.8, 6.569, 22.235], [7.553, 6.719, 16.904], [5.844, 4.818, 22.608], [3.949, 0.836, 15.464], [4.547, 6.567, 22.238], [5.799, 3.068, 20.654], [8.056, 1.363, 17.278], [9.427, 2.706, 17.733], [10.268, 7.94, 17.707], [3.402, 8.318, 22.66], [1.69, 10.12, 16.758], [0.595, 1.319, 22.603], [6.757, 1.374, 18.924], [4.007, 10.459, 18.0], [2.552, 6.808, 16.383], [0.692, 3.265, 18.415], [3.074, 10.069, 20.848], [8.324, 10.069, 20.851], [5.843, 8.318, 22.613], [7.787, 1.209, 15.253], [3.465, 8.823, 16.393], [1.931, 8.276, 18.967], [4.201, 8.154, 14.3], [9.357, 8.748, 12.352], [5.683, 1.803, 14.795], [7.806, 7.811, 13.722], [4.114, 5.848, 14.47], [5.323, 3.954, 14.719], [3.812, 5.882, 12.397]]}, "structure_after_r2SCAN": {"cell_angstrom": [10.5, 10.5, 28.0], "elements": "O O O Si O Si Si Si Si O O O Si O O Si O O Si O Si O O Si O Si O Si O Si O O O O O Si O O Si O Si O O O O O O Si O O O O O O O Si O Si Si Si Si O Si O O O O O Si O O O O Hf O Hf Hf O O O O O O O O O Hf Hf O O O Hf O Hf O O O O Hf O Hf O O O Hf O Hf Hf O O O O Hf Hf Hf O Hf Hf O Hf O O O Hf Hf Hf O O O Hf O Hf O O O O O O O O Hf O O O O Gd O O O Dy Gd Dy O O", "tags": "1010011110010111110000110000100011111101010100100001000111101011010101002212212212222111212111222221221121112122122111121111221212211121211112221111111111", "positions_angstrom": [[3.279, 5.427, 9.739], [8.64, 5.703, 7.616], [2.415, 9.899, 9.234], [5.654, 4.928, 6.806], [6.681, 10.021, 8.915], [6.025, 0.971, 9.18], [0.656, 4.102, 12.23], [4.022, 6.328, 10.838], [1.815, 4.915, 9.334], [6.353, 4.644, 8.252], [8.553, 8.902, 7.498], [0.372, 2.502, 12.052], [1.719, 0.686, 8.597], [8.21, 1.082, 12.435], [7.703, 6.247, 11.811], [10.281, 9.242, 11.024], [4.688, 0.813, 10.086], [0.628, 10.494, 11.772], [2.967, 1.622, 6.028], [2.766, 3.223, 5.717], [8.082, 9.222, 8.995], [2.188, 3.916, 8.086], [7.676, 7.851, 9.772], [1.347, 1.419, 11.391], [8.873, 7.211, 5.469], [7.969, 4.474, 8.463], [9.904, 9.843, 5.457], [2.728, 4.519, 6.67], [9.755, 4.907, 12.263], [0.227, 0.651, 5.998], [0.451, 7.987, 6.838], [4.494, 1.259, 5.534], [7.442, 3.583, 12.084], [9.293, 9.871, 9.866], [8.497, 4.539, 9.952], [2.335, 8.324, 9.504], [1.299, 1.651, 9.798], [5.551, 6.39, 10.266], [8.563, 2.838, 6.075], [2.89, 1.551, 11.888], [8.208, 5.837, 6.045], [7.055, 1.865, 10.078], [2.876, 1.287, 7.622], [5.642, 1.743, 12.309], [8.455, 3.114, 7.689], [5.592, 3.574, 5.941], [1.353, 4.306, 13.664], [9.53, 8.482, 6.284], [0.432, 0.506, 7.613], [6.58, 5.996, 5.998], [1.726, 0.815, 5.336], [0.84, 8.247, 10.26], [4.114, 5.325, 6.932], [0.811, 6.047, 8.624], [7.326, 1.817, 5.66], [6.743, 7.215, 10.903], [4.347, 9.993, 12.415], [4.357, 0.904, 11.669], [5.304, 8.987, 13.238], [1.43, 6.865, 7.372], [7.183, 2.034, 11.683], [1.761, 5.754, 6.221], [8.35, 4.788, 11.532], [1.241, 4.443, 10.752], [8.563, 4.352, 5.389], [6.568, 9.611, 14.034], [5.712, 1.647, 7.773], [3.401, 7.834, 10.599], [5.797, 2.002, 6.202], [6.203, 8.203, 12.06], [2.737, 7.598, 8.003], [9.898, 2.016, 5.694], [9.114, 2.995, 20.594], [10.587, 9.994, 21.978], [2.214, 1.258, 18.666], [10.589, 2.994, 21.978], [2.75, 8.244, 20.875], [8.02, 8.25, 18.772], [1.383, 4.742, 22.346], [3.863, 6.494, 20.591], [7.787, 4.727, 18.85], [6.584, 6.496, 20.397], [9.442, 1.246, 22.407], [4.191, 4.744, 22.405], [9.112, 6.498, 20.595], [0.789, 4.883, 16.95], [6.399, 3.222, 18.28], [9.598, 0.319, 13.795], [1.382, 8.245, 22.349], [10.826, 1.581, 14.585], [6.583, 9.995, 20.397], [6.412, 9.756, 18.364], [7.278, 2.748, 16.555], [1.872, 6.386, 17.777], [1.337, 2.994, 20.39], [6.631, 1.244, 22.354], [3.865, 2.995, 20.59], [9.443, 8.247, 22.407], [5.337, 2.993, 21.981], [4.647, 2.636, 17.83], [8.0, 1.246, 20.882], [4.19, 1.245, 22.404], [9.467, 9.077, 14.978], [6.573, 6.244, 14.415], [8.002, 4.745, 20.881], [9.113, 4.195, 14.982], [6.967, 6.496, 18.2], [1.366, 9.758, 18.252], [1.334, 9.993, 20.392], [6.021, 5.049, 17.145], [1.335, 6.495, 20.392], [9.444, 4.747, 22.406], [9.152, 8.531, 16.924], [7.998, 8.246, 20.884], [2.752, 4.743, 20.875], [10.014, 10.305, 17.681], [7.272, 4.721, 15.515], [3.531, 1.322, 16.84], [7.59, 9.939, 16.816], [5.334, 9.994, 21.982], [5.612, 7.94, 17.815], [2.184, 2.781, 16.401], [2.55, 4.758, 18.8], [0.426, 3.491, 15.338], [2.751, 1.245, 20.874], [10.588, 6.495, 21.978], [8.15, 6.777, 16.524], [6.632, 4.744, 22.351], [4.474, 0.764, 15.229], [5.335, 6.493, 21.981], [6.586, 2.994, 20.396], [8.72, 1.27, 17.028], [10.171, 2.597, 17.309], [10.926, 7.881, 17.571], [4.19, 8.244, 22.403], [2.323, 10.083, 16.589], [1.382, 1.245, 22.346], [7.508, 1.302, 18.709], [4.724, 10.404, 17.768], [3.125, 6.59, 16.281], [1.383, 3.195, 18.207], [3.862, 9.995, 20.591], [9.111, 9.996, 20.594], [6.63, 8.244, 22.356], [8.359, 1.076, 15.062], [4.017, 8.658, 16.374], [2.67, 8.221, 18.687], [4.44, 8.033, 14.201], [9.431, 8.766, 12.295], [6.265, 1.612, 14.628], [7.988, 7.824, 13.81], [4.432, 5.699, 14.391], [5.755, 3.783, 14.597], [3.955, 5.818, 12.333]]}, "notes_on_the_results": {"known_limit": "Where our DFT code holds a lanthanide's 4f shell in the core, it uses pslibrary's PAW files with an added f projector. That projector was set by agreement with VASP, so a repeat in VASP isn't wholly independent. "}, "run_times": ["melt and quench of 2 cells with the learned potential PET-MAD, 64 runs (154 atoms): 1,922 to 4,210 s each on 4 vCPUs (AMD EPYC, Intel Xeon).", "r²SCAN relaxation in VASP, 128 runs (154 atoms): 624 to 10,352 s each on 16 vCPUs (AMD EPYC, Intel Xeon).", "HSE06 single point in VASP, 4 runs (154 atoms): 999 to 1,909 s each on 16 vCPUs (AMD EPYC, Intel Xeon)."]}